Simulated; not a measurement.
{"formula": "LiAgZrF6", "space_group": "P-31c", "property": "effective masses", "method": {"name": "r²SCAN without spin–orbit coupling or phonons, as the bare bands' conductivity masses, averaged over each edge's carriers at 300 K", "program": "The DFT code and BoltzTraP2 26.3.1", "known_error": "We have no test on bands as narrow as its holes', whose masses depend strongly on the functional, and whose real carriers often hop as small polarons, while in our tests the electrons' masses of 12 semiconductors were 8% off HSE06's."}, "notes": ["A carrier's mass is the harmonic mean over directions.", "The distance to the next band is the least at one k-point, among the states within 0.1 eV of the edge.", "The remaining notes are on the crystal's structure and ground state.", "r²SCAN puts Cu's and Ag's filled d levels too high, so such a compound's gap is typically 1 to 2 eV too narrow, and can close."], "caution": "Some of these results are doubtful; see the notes after them.", "values": {"electron_mass_mₑ": 0.77, "electron_masses_by_direction_mₑ": {"in the ab plane": 0.83, "along c": 0.68}, "electron_density_of_states_mass_mₑ": 0.76, "effective_density_of_conduction_states_at_300_K_per_cm3": 1.7e+19, "conduction_bottom_at": "Γ", "distance_to_the_next_conduction_band_eV": 0.7, "hole_mass_mₑ": 13, "hole_masses_by_direction_mₑ": {"in the ab plane": 16, "along c": 9.8}, "hole_density_of_states_mass_mₑ": 18, "effective_density_of_valence_states_at_300_K_per_cm3": 2e+21, "valence_top_at": "M", "distance_to_the_next_valence_band_eV": 0.0}, "structure": {"cell": {"a": 5.375, "c": 10.222}, "sites": [["Li", "2c", "1/3", "2/3", 0.25], ["Ag", "2b", 0, 0, 0], ["Zr", "2d", "2/3", "1/3", 0.25], ["F", "12i", 0.0018, 0.3712, 0.6426]], "relaxed_in": "r²SCAN", "starting_structure": "a calculated one from the Alexandria database"}, "ground_state": {"method": "r²SCAN", "program": "dft", "energy_above_hull_meV_per_atom": 57, "magnetic_order": "none"}, "notes_on_the_results": {"notes": ["A check of the slopes at some points suggests that the interpolation makes the holes about 11% too heavy."]}, "run_times": {"this_property": ["r²SCAN single point with band energies (18 atoms, 48 k-points, bands at 35 k-points): 14 s on 4 vCPUs (Intel Xeon).", "r²SCAN single point with band energies, 4 runs (18 atoms, 48 k-points): from 8 s (bands at 91 k-points) to 28 s (bands at 320 k-points) on 16 vCPUs (Intel Xeon), summing to 74 s.", "BoltzTraP2, band interpolation and Boltzmann transport (18 atoms, 6 bands, 240 irreducible k-points): 4 s on 4 vCPUs (Intel Xeon).", "Together these used 21 vCPU-minutes."]}}